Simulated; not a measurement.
{"formula": "Na6HgCl8", "space_group": "Fm-3m", "property": "band gap", "method": {"name": "HSE06, without phonons or spin–orbit coupling, but for the values that name the coupling", "program": "dft", "known_error": "In our tests on 150 semiconductors to which it gave 1 to 4 eV, HSE06 missed the measured gap by 0.3 eV on average, and was up to about 1 eV too narrow in ionic ones."}, "notes": ["The change that spin–orbit coupling makes to the gap is from HSE06 made self-consistent with it."], "values": {"band_gap_eV": 4.0, "gap_type": "direct", "valence_top_at": "Γ", "conduction_bottom_at": "Γ", "least_direct_gap_eV": 4.0, "band_gap_with_spin_orbit_eV": 3.97, "least_direct_gap_with_spin_orbit_eV": 3.97}, "structure": {"cell": {"a": 11.231}, "sites": [["Na", "24d", 0, 0.25, 0.25], ["Hg", "4a", 0, 0, 0], ["Cl", "8c", 0.25, 0.25, 0.25], ["Cl", "24e", 0.24, 0, 0]], "relaxed_in": "r²SCAN", "starting_structure": "a calculated one, made by putting other elements into a structure from the Materials Project or the Crystallography Open Database and relaxing it with the learned potential PET-OMat"}, "ground_state": {"method": "r²SCAN", "program": "dft", "energy_above_hull_meV_per_atom": 3, "band_gap_eV": 3.17, "band_gap_with_spin_orbit_eV": 3.14, "magnetic_order": "none"}, "run_times": {"this_property": ["HSE06 single point with band energies (15 atoms, 16 k-points, bands at 2 k-points): 9 s on 16 vCPUs (AMD EPYC).", "HSE06 single point (15 atoms, 16 k-points): 13 s on 16 vCPUs (Intel Xeon).", "HSE06+SOC single point (15 atoms, 16 k-points): 33 s on 16 vCPUs (AMD EPYC).", "Together these used 15 vCPU-minutes."]}}